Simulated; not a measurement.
{"formula": "BiCuOSe", "space_group": "P4/nmm", "property": "sound speeds, the Debye temperature, and rough estimates of the thermal conductivity", "method": {"name": "Christoffel's equation for sound, starting from the crystal as relaxed in r²SCAN+rVV10", "program": "dft", "run_in": "r²SCAN+rVV10", "by_quantity": ["Debye temperature, longitudinal speed of sound, transverse speed of sound: r²SCAN+rVV10, from the elastic constants"], "in_general": "The elastic constants, from strained cells in the ground state's own method, give the speeds and the Debye temperature. Cahill's model gives the conductivity of a glass, and Slack's formula a rough one for the crystal, with no scattering calculated and the anharmonicity guessed from Poisson's ratio. In our test on 51 measured crystals, with r²SCAN's elastic constants, Slack's was typically off by a factor of 2.6, either way. The ground state's own program gives the stresses. Our own scripts fit the elastic constants to them, and apply the published formulas."}, "values": {"longitudinal_sound_speed_of_a_polycrystal_in_km/s": 3.96, "shear_sound_speed_of_a_polycrystal_in_km/s": 2.03, "Debye_mean_of_the_sound_speeds_in_km/s": 2.25, "highest_sound_speed_in_any_direction_in_km/s": 4.27, "lowest_sound_speed_in_any_direction_in_km/s": 1.89, "acoustic_impedance_of_a_polycrystal_in_MRayl": 35.4, "Debye_temperature_from_the_elastic_constants_in_K": 261, "least_lattice_thermal_conductivity_at_300_K_by_Cahill's_model_in_W/(m_K)": 0.63, "lattice_thermal_conductivity_at_300_K_by_Slack's_formula_in_W/(m_K)": 2.9}, "structure": {"origin_choice": 2, "cell": {"a": 3.902, "c": 8.955}, "sites": [["Bi", "2c", 0.25, 0.25, 0.36], ["Cu", "2a", 0.75, 0.25, 0], ["O", "2b", 0.75, 0.25, 0.5], ["Se", "2c", 0.25, 0.25, 0.8266]], "relaxed_in": "r²SCAN+rVV10", "starting_structure": "a calculated one from the Materials Project"}, "notes_on_the_results": {"notes": ["Sound, from the elastic constants by the DFT code's r²SCAN+rVV10: in a polycrystal 3.96 km/s lengthwise and 2.03 in shear, from a bulk modulus of 91.4 GPa, a shear modulus of 36.7 GPa and a density of 8.95 g/cm³. Its acoustic impedance is 35.4 MRayl.", "The three waves' speeds in km/s are 4.25, 2.29 and 1.89 along a; 3.51, 1.89 and 1.89 along c. Over all directions they range from 1.89 to 4.27.", "Debye temperature: 261 K, from a mean speed of 2.25 km/s, which is over the single crystal's directions and weights the slowest waves most.", "Cahill's model gives 0.63 W/(m K) at 300 K for the conductivity that its lattice would have as a glass, which is roughly the least that it could have.", "Slack's formula gives 2.9 W/(m K) at 300 K, for 8 atoms in the primitive cell and a Grüneisen parameter of 1.92, which is only guessed from Poisson's ratio, 0.32. No scattering of phonons was calculated."]}, "run_times": {"this_calculation": ["r²SCAN+rVV10 relaxation in a fixed cell for the elastic constants, 5 runs (8 atoms, 384 k-points): from 6 s (1 step) to 21 s (5 steps) on 16 vCPUs, summing to 77 s."]}}